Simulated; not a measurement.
{"formula": "Tl2Nb3Cl9", "space_group": "C2/m", "property": "orbital make-up of the electronic states", "method": {"name": "r²SCAN+rVV10, with Löwdin's projections of the states", "program": "our DFT code", "known_error": "In our tests on 61 crystals, our DFT code and VASP agreed within 0.05 eV on a centre and 1 point on a share nine times in ten, but another choice of orbitals often changes a share by 10 to 60% of itself, and typically moves a centre by 0.1 eV, or by 0.3 for an early metal's d and 0.7 for a metal's p."}, "notes": ["Our DFT code projects the states on free atoms' orbitals, made orthogonal by Löwdin's method, and our own script averages over energy, so counts and shares are approximate.", "A shell's centre is the mean energy of the middle 80% of its filled states, over all its element's atoms, and its marks are the means around their 10% and 90% points. Its count includes its share of the bonds, so a formally empty shell has one too.", "Energies are from the valence-band top, and states are counted down to −17 eV. A shell may have gaps between its marks, so its centre is a mean and needn't be a level. Weight in a distant band can pull a mark far out, and the centre too.", "The shares of the highest filled and the lowest empty state are means over any states that are degenerate with them. Those within 0.3 eV can differ, since a flatter band nearby can outweigh that state.", "The rest of the states lies in shells that aren't named, such as most elements' outer s, or in no orbital, as between the atoms. Most metals' empty p shells aren't projected on, so their neighbours' counts and shares take in part of that weight.", "These states are calculated without spin–orbit coupling, which would split Tl 6p.", "The remaining notes are on the crystal's structure and ground state.", "The gap of a halide in r²SCAN+rVV10 is typically 25 to 35% too narrow, by our tests."], "structure": {"cell": {"a": 10.651, "b": 15.555, "c": 9.506, "beta": 117.29}, "sites": [["Tl", "8j", 0.0991, 0.1537, 0.332], ["Nb", "4i", 0.3961, 0, 0.1387], ["Nb", "8j", 0.1354, 0.4065, 0.1427], ["Cl", "4g", 0, 0.2788, 0], ["Cl", "4i", 0.1762, 0, 0.6615], ["Cl", "4i", 0.2651, 0, 0.3075], ["Cl", "8j", 0.0373, 0.3883, 0.3296], ["Cl", "8j", 0.1939, 0.2131, 0.6767], ["Cl", "8j", 0.2184, 0.1113, 0.9947]], "relaxed_in": "r²SCAN+rVV10", "starting_structure": "a calculated one from the Materials Project"}, "values": {"filled_shells": {"Tl 6s": {"electrons_per_atom": 2.0, "centre_eV": -4.68, "lower_mark_eV": -6.6, "upper_mark_eV": -2.0}, "Tl 6p": {"electrons_per_atom": 0.7, "centre_eV": null, "lower_mark_eV": null, "upper_mark_eV": -2.1}, "Nb 4d": {"electrons_per_atom": 3.8, "centre_eV": -3.13, "lower_mark_eV": -7.3, "upper_mark_eV": -0.9}, "Cl 3p": {"electrons_per_atom": 5.3, "centre_eV": -4.4, "lower_mark_eV": -6.1, "upper_mark_eV": -2.5}}, "shares_within_0.3_eV_of_the_valence_band_top_percent": {"Nb 4d": 61, "Cl 3p": 32, "Tl 6p": 3, "Tl 6s": 1, "the rest": 4}, "shares_within_0.3_eV_of_the_conduction_band_bottom_percent": {"Nb 4d": 81, "Cl 3p": 14, "Tl 6p": 2, "the rest": 3}, "shares_of_the_highest_filled_state_percent": {"Nb 4d": 61, "Cl 3p": 34, "Tl 6s": 1, "Tl 6p": 1, "the rest": 4}, "shares_of_the_lowest_empty_state_percent": {"Nb 4d": 79, "Cl 3p": 11, "Tl 6p": 6, "the rest": 3}}, "ground_state": {"method": "r²SCAN+rVV10", "program": "our DFT code", "energy_above_hull_meV_per_atom": 0, "magnetic_order": "none"}, "notes_on_the_results": {"notes": ["Part of Tl 6p lies far down, among the s bands, which pull its lower mark down to −15.9 eV, and can pull its centre too, which comes out at −5.94 eV, so neither is given as a value."]}, "run_times": {"this_property": ["Our DFT code, r²SCAN+rVV10 single point with density of states (28 atoms, 3×3×3 k-mesh, 7×7×7 k-mesh for the density of states): 2.0 min on 16 vCPUs (Intel Xeon)."]}}